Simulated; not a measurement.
{"formula": "Ba2SbBr", "space_group": "C2/c", "property": "orbital make-up of the electronic states", "method": {"name": "r²SCAN+rVV10, with Löwdin's projections of the states", "program": "our DFT code", "known_error": "In our tests on 61 crystals, our DFT code and VASP agreed within 0.05 eV on a centre and 1 point on a share nine times in ten, but another choice of orbitals often changes a share by 10 to 60% of itself, and typically moves a centre by 0.1 eV, or by 0.3 for an early metal's d and 0.7 for a metal's p."}, "notes": ["Our DFT code projects the states on free atoms' orbitals, made orthogonal by Löwdin's method, and our own script averages over energy, so counts and shares are approximate.", "A shell's centre is the mean energy of the middle 80% of its filled states, over all its element's atoms, and its marks are the means around their 10% and 90% points. Its count includes its share of the bonds, so a formally empty shell has one too.", "Energies are from the valence-band top, and states are counted down to −17 eV. A shell may have gaps between its marks, so its centre is a mean and needn't be a level. Weight in a distant band can pull a mark far out, and the centre too.", "The shares of the highest filled and the lowest empty state are means over any states that are degenerate with them. Those within 0.3 eV can differ, since a flatter band nearby can outweigh that state.", "The rest of the states lies in shells that aren't named, such as most elements' outer s, or in no orbital, as between the atoms. Most metals' empty p shells aren't projected on, so their neighbours' counts and shares take in part of that weight.", "The empty d shell of Ba is projected on for the shares, and not for the counts.", "The d shell of Ba is wide enough to take in part of the neighbours' states, so its weight in the filled states can be too high.", "These states are calculated without spin–orbit coupling, which would split Ba 5p, Br 4p and Sb 5p.", "The remaining notes are on the crystal's structure and ground state.", "Without spin–orbit coupling, a narrow gap in r²SCAN+rVV10 of a compound of Sb, Te, Hg or Tl can be too wide as well as too narrow."], "values": {"filled_shells": {"Ba 5p": {"electrons_per_atom": 6.0, "centre_eV": -13.44, "lower_mark_eV": -13.6, "upper_mark_eV": -13.3}, "Sb 5s": {"electrons_per_atom": 1.8, "centre_eV": -7.44, "lower_mark_eV": -8.0, "upper_mark_eV": -7.3}, "Sb 5p": {"electrons_per_atom": 5.0, "centre_eV": -0.63, "lower_mark_eV": -1.2, "upper_mark_eV": -0.2}, "Br 4p": {"electrons_per_atom": 5.8, "centre_eV": -4.5, "lower_mark_eV": -4.7, "upper_mark_eV": -4.3}}, "shares_within_0.3_eV_of_the_valence_band_top_percent": {"Sb 5p": 69, "Ba 5d": 27, "Br 4p": 1, "the rest": 4}, "shares_within_0.3_eV_of_the_conduction_band_bottom_percent": {"Ba 5d": 94, "Sb 5p": 2, "Br 4p": 1, "the rest": 3}, "shares_of_the_highest_filled_state_percent": {"Sb 5p": 75, "Ba 5d": 20, "the rest": 4}, "shares_of_the_lowest_empty_state_percent": {"Ba 5d": 97, "the rest": 2}}, "structure": {"cell": {"a": 9.737, "b": 19.666, "c": 8.416, "beta": 124.21}, "sites": [["Ba", "8f", 0.2434, 0.062, 0.2368], ["Ba", "8f", 0.2441, 0.1872, 0.7618], ["Sb", "4e", 0, 0.6846, 0.25], ["Sb", "4e", 0, 0.9399, 0.25], ["Br", "4e", 0, 0.1896, 0.25], ["Br", "4e", 0, 0.4357, 0.25]], "relaxed_in": "r²SCAN+rVV10", "starting_structure": "a calculated one from the Alexandria database"}, "ground_state": {"method": "r²SCAN+rVV10", "program": "our DFT code", "energy_above_hull_meV_per_atom": 24, "magnetic_order": "none"}, "notes_on_the_results": {"notes": ["The highest energy at which Ba 5p holds most of the states is −13.23 eV, and the next band begins 5.50 eV above that."]}, "run_times": {"this_property": ["Our DFT code, r²SCAN+rVV10 single point with density of states, 2 runs (16 atoms, 4×4×4 k-mesh, 8×8×8 k-mesh for the density of states): 1.7 to 3.1 min each on 16 vCPUs (Intel Xeon).", "Of these, the runs added for the analysis of the shells (methods run: r²SCAN+rVV10) used 27 vCPU-minutes.", "Of these, the runs added for the analysis of the band edges (methods run: r²SCAN+rVV10) used 49 vCPU-minutes.", "A calculation may also rest on runs that weren't added for it."]}}